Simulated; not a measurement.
{"formula": "KCu2MoBr8", "space_group": "P-1", "property": "altermagnetism and spin splitting", "method": {"name": "r²SCAN+U+rVV10 (U = 2.7 eV on Mo)", "program": "dft", "known_error": "Its classing of a given order agreed with a second analysis for all 137 antiferromagnets in our tests, so it is as sure as the calculated order and structure."}, "notes": ["These values belong to the calculated collinear order, which may well not be the real one, and another order would have others.", "In the calculated order, spins are opposed in all of the Cu–Mo pairs at 3.46 Å and in all of the Cu–Cu pairs at 3.61 Å. The real crystal's pattern can be another.", "The remaining notes are on the crystal's structure and ground state.", "r²SCAN binds monovalent Cu in halides too weakly against divalent Cu and the metal, by 0.3 to 0.5 eV for each Cu atom in our tests against measurement. So it makes the real CuCl, CuBr and CuI unstable, and halides with less Cu too stable.", "r²SCAN+U+rVV10 can choose the wrong magnetic order, or give one to a crystal that really has none."], "caution": "The crystal's structure or ground state is in some doubt; see the notes after the results.", "values": {"is_altermagnet": false, "largest_spin_moment_within_a_sphere_μB": 2.3}, "structure": {"cell": {"a": 6.344, "b": 6.775, "c": 8.92, "alpha": 70.23, "beta": 79.91, "gamma": 83.48}, "sites": [["K", "1a", 0, 0, 0], ["Cu", "2i", 0.5645, 0.505, 0.7936], ["Mo", "1g", 0, 0.5, 0.5], ["Br", "2i", 0.1411, 0.4935, 0.7627], ["Br", "2i", 0.2763, 0.7701, 0.3178], ["Br", "2i", 0.2997, 0.2216, 0.4522], ["Br", "2i", 0.4859, 0.7594, 0.938]], "relaxed_in": "r²SCAN+U+rVV10 (U = 2.7 eV on Mo)", "starting_structure": "a calculated one from the Alexandria database"}, "ground_state": {"method": "r²SCAN+U+rVV10", "program": "dft", "energy_above_hull_meV_per_atom": 43, "magnetic_order": "antiferromagnetic"}, "notes_on_the_results": {"notes": ["It isn't an altermagnet, since a translation takes one spin's atoms to the other's, which makes the two spins' bands the same at every k-point. None of the orders that were searched is one.", "The remaining notes are on the crystal's structure and ground state.", "The crystal's relaxation moved far from the starting structure.", "The gap in r²SCAN+U+rVV10 may be too narrow, but a U on Mo or W can also open a gap in a crystal that is really a metal."]}}